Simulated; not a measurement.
{"formula": "CsSrRhF6", "space_group": "Imma", "property": "refractive index and optical absorption", "method": {"name": "r²SCAN by independent particles, moved to HSE06's gap, without excitons, local fields, phonons or spin–orbit coupling", "program": "dft"}, "notes": ["If this gap lies between the filled and the empty d levels of Rh, excitations within that shell can absorb light far below it.", "The onsets share the error of HSE06's gap. In our tests on 13 compounds of Ru, Rh or Os without moments, to which it gave under 2.3 eV, HSE06's gap was always wider than the measured one, by 0.35 eV on average.", "The remaining notes are on the crystal's structure and ground state.", "In our tests on compounds of Rh, Ir, Pd, Pt or Au with oxygen or a halogen, the gap in r²SCAN was typically 30 to 50% narrower than HSE06's, which may itself be too wide."], "caution": "Some of these results are doubtful; see the notes after them.", "structure": {"cell": {"a": 7.442, "b": 8.207, "c": 10.469}, "sites": [["Cs", "4e", 0, 0.25, 0.6013], ["Sr", "4a", 0, 0, 0], ["Rh", "4c", 0.25, 0.25, 0.25], ["F", "4e", 0, 0.25, 0.1815], ["F", "4e", 0, 0.25, 0.8885], ["F", "16j", 0.281, 0.0786, 0.1193]], "relaxed_in": "r²SCAN", "starting_structure": "a calculated one from the Alexandria database"}, "values": {"refractive_index_at_long_wavelengths": 1.57, "electronic_permittivity": 2.47, "refractive_index_at_589_nm": 1.59, "refractive_index_at_589_nm_by_polarisation": {"along a": 1.63, "along b": 1.58, "along c": 1.57}, "birefringence_at_long_wavelengths": 0.034, "birefringence_at_589_nm": 0.057, "abbe_number": 33, "onset_of_direct_absorption_at_1_per_μm_eV": 3.93, "onset_above_band_gap_eV": 0.59, "onset_of_direct_absorption_at_10_per_μm_eV": 3.99, "direct_absorption_at_589_nm_per_μm": 0, "efficiency_of_an_ideal_solar_cell_0.5_μm_thick_by_direct_absorption_percent": 0.5}, "ground_state": {"method": "r²SCAN", "program": "dft", "energy_above_hull_meV_per_atom": 22, "magnetic_order": "none"}, "notes_on_the_results": {"notes": ["The shift to HSE06's gap, of 1.85 eV, is probably set by d or f levels. It would then be false for the other transitions, and this spectrum far from the real one.", "Every transition is moved up by 1.85 eV, which makes the least direct gap 3.35 eV, as in HSE06. That is also its band gap.", "The transition across r²SCAN's least direct gap, at Γ, is forbidden or nearly so: its Kane energy 2|p|²/m is under 0.01 eV. No transition at that point up to 3.0 eV higher has a mean Kane energy of 1 eV.", "Direct absorption that is under 1 per μm, but can still matter in a thick piece, begins at the least direct gap of 3.35 eV.", "Some polarisation reaches 1 per μm at 3.92 eV, and at 4.80 eV all of them do, a spread of 0.88 eV. By axis, it is first reached at 3.92 eV along a, 4.80 eV along b and 4.75 eV along c.", "Up to 10 eV, the mean ε₂, smoothed by 0.1 eV, has peaks of 0.93 at 4.1 eV, 1.9 at 7.9 eV, 3.2 at 8.6 eV and 0.98 at 9.8 eV.", "The shift exceeds the gap that it corrects, so the strength of the absorption near the edge is uncertain.", "The remaining notes are on the crystal's structure and ground state.", "The crystal's relaxation moved far from the starting structure."], "on_the_method": {"known_error": "In our test on pyrite, in which so large a shift was set by d levels, this method put the edge of absorption over 1 eV too high."}}, "run_times": {"this_property": ["HSE06 single point with band energies (18 atoms, 3×3×3 k-mesh, bands at 6 k-points): 14 s on 16 vCPUs (AMD EPYC).", "r²SCAN single point with independent-particle optics (18 atoms, 72 k-points, 36-point k-mesh for the optics, 162 bands, k·p interpolation between the k-points): 94 s on 4 vCPUs (Intel Xeon).", "r²SCAN single point with independent-particle optics (18 atoms, 72 k-points, 1 k-point for the optics, 48 empty bands): 30 s on 4 vCPUs (Intel Xeon).", "Together these used 12 vCPU-minutes."]}}